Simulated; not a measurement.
{"formula": "C7H8N6O2S", "space_group": "P-1", "property": "electric field gradients and quadrupole couplings", "method": {"name": "r²SCAN+rVV10", "program": "dft", "known_error": "In our tests on 74 crystals, 83 quadrupole couplings of various elements lay typically 10% from the measured ones, and within 25% four times in five, though small ones can be far off."}, "notes": ["The gradients are for atoms at rest. Vzz is the tensor's principal value of largest size. A coupling is the size of eQVzz/h, for the isotope's tabulated quadrupole moment Q (Stone, IAEA, INDC(NDS)-0833, 2021). A site's number counts its element's sites in the structure's order.", "Our tests had no ²H, and no ¹⁴N in a molecule. Where water or a CH₃, NH₃ or NH₄ group turns, a measured coupling is an average, and can be far smaller."], "caution": "Some of these results are doubtful; see the notes after them.", "structure": {"cell": {"a": 7.248, "b": 8.277, "c": 8.324, "alpha": 101.28, "beta": 95.31, "gamma": 102.84}, "sites": [["C", "2i", 0.0114, 0.2242, 0.4032], ["C", "2i", 0.1982, 0.3462, 0.4057], ["C", "2i", 0.2051, 0.5003, 0.1762], ["C", "2i", 0.256, 0.4667, 0.0205], ["C", "2i", 0.2693, 0.0038, 0.6318], ["C", "2i", 0.3044, 0.2628, 0.1253], ["C", "2i", 0.3654, 0.1107, 0.1544], ["H", "2i", 0.1507, 0.6002, 0.2446], ["H", "2i", 0.1939, 0.469, 0.4797], ["H", "2i", 0.3165, 0.3054, 0.4631], ["H", "2i", 0.2801, -0.0039, 0.0679], ["H", "2i", 0.3537, 0.0933, 0.2798], ["H", "2i", 0.4042, 0.2348, 0.7747], ["H", "2i", 0.5148, 0.1244, 0.1359], ["H", "2i", 0.4701, 0.851, 0.3834], ["O", "2i", 0.2054, 0.7037, 0.944], ["O", "2i", 0.3004, 0.5195, 0.7672], ["N", "2i", 0.1111, 0.7405, 0.5001], ["N", "2i", 0.2362, 0.3689, 0.2413], ["N", "2i", 0.2538, 0.569, 0.9033], ["N", "2i", 0.2706, 0.8684, 0.5172], ["N", "2i", 0.3161, 0.3208, 0.989], ["N", "2i", 0.4084, 0.1467, 0.6716], ["S", "2i", 0.0616, 0.9789, 0.7247]], "relaxed_in": "r²SCAN+rVV10", "starting_structure": "a measured one from the Crystallography Open Database"}, "values": {"sites": {"C1": {"Vzz_1e21_V_per_m2": -1.78, "asymmetry": 0.75}, "C2": {"Vzz_1e21_V_per_m2": 3.59, "asymmetry": 0.63}, "C3": {"Vzz_1e21_V_per_m2": -2.64, "asymmetry": 0.14}, "C4": {"Vzz_1e21_V_per_m2": 2.1, "asymmetry": 0.07}, "C5": {"Vzz_1e21_V_per_m2": -1.91, "asymmetry": 0.46}, "C6": {"Vzz_1e21_V_per_m2": -2.34, "asymmetry": 0.03}, "C7": {"Vzz_1e21_V_per_m2": 1.29, "asymmetry": 0.09}, "H1": {"Vzz_1e21_V_per_m2": 2.76, "asymmetry": 0.06, "isotope": "2H", "quadrupole_coupling_size_MHz": 0.191, "highest_NQR_line_MHz": 0.146}, "H2": {"Vzz_1e21_V_per_m2": 2.57, "asymmetry": 0.08, "isotope": "2H", "quadrupole_coupling_size_MHz": 0.178, "highest_NQR_line_MHz": 0.137}, "H3": {"Vzz_1e21_V_per_m2": 2.63, "asymmetry": 0.05, "isotope": "2H", "quadrupole_coupling_size_MHz": 0.182, "highest_NQR_line_MHz": 0.139}, "H4": {"Vzz_1e21_V_per_m2": 2.73, "asymmetry": 0.02, "isotope": "2H", "quadrupole_coupling_size_MHz": 0.189, "highest_NQR_line_MHz": 0.143}, "H5": {"Vzz_1e21_V_per_m2": 2.81, "asymmetry": 0.06, "isotope": "2H", "quadrupole_coupling_size_MHz": 0.194, "highest_NQR_line_MHz": 0.149}, "H6": {"Vzz_1e21_V_per_m2": 3.14, "asymmetry": 0.2, "isotope": "2H", "quadrupole_coupling_size_MHz": 0.217, "highest_NQR_line_MHz": 0.173}, "H7": {"Vzz_1e21_V_per_m2": 2.73, "asymmetry": 0.04, "isotope": "2H", "quadrupole_coupling_size_MHz": 0.188, "highest_NQR_line_MHz": 0.143}, "H8": {"Vzz_1e21_V_per_m2": 2.81, "asymmetry": 0.21, "isotope": "2H", "quadrupole_coupling_size_MHz": 0.194, "highest_NQR_line_MHz": 0.156}, "O1": {"Vzz_1e21_V_per_m2": -21.5, "asymmetry": 0.81, "isotope": "17O", "quadrupole_coupling_size_MHz": 13.3, "highest_NQR_line_MHz": 3.63}, "O2": {"Vzz_1e21_V_per_m2": -21.9, "asymmetry": 0.73, "isotope": "17O", "quadrupole_coupling_size_MHz": 13.6, "highest_NQR_line_MHz": 3.75}, "N1": {"Vzz_1e21_V_per_m2": -9.16, "asymmetry": 0.34, "Vzz_axis": "at 46° to its shortest bond (to C)", "isotope": "14N", "quadrupole_coupling_size_MHz": 4.53, "highest_NQR_line_MHz": 3.77}, "N2": {"Vzz_1e21_V_per_m2": -4.9, "asymmetry": 0.12, "Vzz_axis": "at 89° to its shortest bond (to C)", "isotope": "14N", "quadrupole_coupling_size_MHz": 2.42, "highest_NQR_line_MHz": 1.89}, "N3": {"Vzz_1e21_V_per_m2": -2.03, "asymmetry": 0.4, "Vzz_axis": "at 62° to its shortest bond (to O)", "isotope": "14N", "quadrupole_coupling_size_MHz": 1.0, "highest_NQR_line_MHz": 0.853}, "N4": {"Vzz_1e21_V_per_m2": 7.77, "asymmetry": 0.57, "Vzz_axis": "at 43° to its shortest bond (to C)", "isotope": "14N", "quadrupole_coupling_size_MHz": 3.84, "highest_NQR_line_MHz": 3.42}, "N5": {"Vzz_1e21_V_per_m2": -6.95, "asymmetry": 0.31, "Vzz_axis": "at 50° to its shortest bond (to C)", "isotope": "14N", "quadrupole_coupling_size_MHz": 3.44, "highest_NQR_line_MHz": 2.84}, "N6": {"Vzz_1e21_V_per_m2": -7.48, "asymmetry": 0.5, "Vzz_axis": "at 86° to the line to its nearest atom, an H", "isotope": "14N", "quadrupole_coupling_size_MHz": 3.69, "highest_NQR_line_MHz": 3.23}, "S": {"Vzz_1e21_V_per_m2": 16.1, "asymmetry": 0.86, "isotope": "33S", "quadrupole_coupling_size_MHz": 27.1, "highest_NQR_line_MHz": 15.1}}}, "ground_state": {"method": "r²SCAN+rVV10", "program": "dft", "energy_above_hull_meV_per_atom": 335, "magnetic_order": "none"}, "notes_on_the_results": {"notes": ["By Löwdin's projections, N1's p orbital along the axis of Vzz holds 1.54 electrons, and the two across it 1.10 each on average; N4's p orbital along the axis of Vzz holds 1.00 electrons, and the two across it 1.43 each on average; N6's p orbital along the axis of Vzz holds 1.66 electrons, and the two across it 1.29 each on average. These counts move charge from anions to cations, so they compare only between sites with like neighbours, and to about 0.03 electron. In our tests such counts followed large changes of a gradient, but not always those of about 10%.", "Where the asymmetry is near 1, Vzz's sign and axis say little.", "The remaining notes are on the crystal's structure and ground state.", "Its volume ends 7% smaller and its cell's a ends 7% shorter than in the measured structure from which it began. The calculation leaves out thermal and zero-point expansion.", "In our tests on crystals of molecules, so narrow a gap in r²SCAN+rVV10 was typically 25 to 40% narrower than HSE06's, which may itself be too narrow."]}, "run_times": {"this_property": ["r²SCAN+rVV10 single point with electric field gradients (48 atoms, 96 k-points): 26 s on 16 vCPUs (AMD EPYC).", "r²SCAN+rVV10 single point (48 atoms, 96 k-points): 43 s on 16 vCPUs (Intel Xeon).", "Together these used 18 vCPU-minutes."]}}